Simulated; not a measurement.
{"formula": "BaLaS2", "space_group": "P6_3/mmc", "property": "electric field gradients and quadrupole couplings", "method": {"name": "r²SCAN+rVV10", "program": "dft", "known_error": "In our tests on 74 crystals, 83 quadrupole couplings of various elements lay typically 10% from the measured ones, and within 25% four times in five, though small ones can be far off."}, "notes": ["The gradients are for atoms at rest. Vzz is the tensor's principal value of largest size. A coupling is the size of eQVzz/h, for the isotope's tabulated quadrupole moment Q (Stone, IAEA, INDC(NDS)-0833, 2021)."], "caution": "Some of these results are doubtful; see the notes after them.", "structure": {"cell": {"a": 4.241, "c": 14.543}, "sites": [["Ba", "2c", "1/3", "2/3", 0.25], ["La", "2a", 0, 0, 0], ["S", "4f", "1/3", "2/3", 0.6126]], "relaxed_in": "r²SCAN+rVV10", "starting_structure": "a calculated one from the Alexandria database"}, "values": {"sites": {"Ba": {"Vzz_1e21_V_per_m2": -7.31, "asymmetry": 0.0, "isotope": "137Ba", "quadrupole_coupling_size_MHz": 41.7, "highest_NQR_line_MHz": 20.9}, "La": {"Vzz_1e21_V_per_m2": 2.09, "asymmetry": 0.0, "Vzz_axis": "along c", "isotope": "139La", "quadrupole_coupling_size_MHz": 10.4, "highest_NQR_line_MHz": 2.23}, "S": {"Vzz_1e21_V_per_m2": -0.17, "asymmetry": 0.0, "isotope": "33S", "quadrupole_coupling_size_MHz": 0.28, "highest_NQR_line_MHz": 0.14}}}, "ground_state": {"method": "r²SCAN+rVV10", "program": "dft", "energy_above_hull_meV_per_atom": 50, "magnetic_order": "none"}, "notes_on_the_results": {"notes": ["At Ba and S, a coarser mesh of k-points may change the gradient by up to a quarter, or by 0.04 × 10²¹ V/m² where it is small.", "The remaining notes are on the crystal's structure and ground state.", "Another structure of this formula, one from Alexandria in space group R-3m, lies 23 meV per atom below the crystal."]}, "run_times": {"this_property": ["r²SCAN+rVV10 single point with electric field gradients, 2 runs (8 atoms): 8 s (1,125 k-points) and 14 s (2,166 k-points) on 16 vCPUs (AMD EPYC)."]}}